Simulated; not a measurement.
{"formula": "SrPd2SnP", "space_group": "P4/nmm", "property": "optical response and colour of a metal", "method": {"name": "r²SCAN", "program": "dft", "known_error": "In our tests on 21 metals, its reflectance near 633 nm missed the measured one by 4 percentage points in the median, but by 19 to 28 in copper, TiN and AuAl₂, and in an earlier test by 38 in VN."}, "notes": ["The spectrum is that of independent particles, without local fields or spin–orbit coupling. The free electrons' damping isn't calculated, but taken as 0.1 eV. The transitions between bands are smeared by 0.1 eV, and their lifetimes, which would smooth peaks and dips, are left out.", "A reflectance is a flat surface's at normal incidence, and the colour is that of its mirror reflection in daylight. They and ε are means over polarisations. The film is free-standing and has that mean ε, and the sunlight is AM1.5G. The sphere is far smaller than the wavelength, and a value for a range is a mean over photon energy. The dip is the lowest clear local minimum from 390 to 750 nm, and its place is only rough.", "The lowest plasmon is taken as the first energy at which ε₁ rises through zero with an ε₂ under 2, or under 5 if that zero is sharp. The strongest peak of energy loss can lie far higher. Over 8 eV ε₁ often grazes zero, so the plasmon can be many eV wide, and another zero could have counted. Its energy hasn't been tested against measurement."], "values": {"unscreened_plasma_energy_of_free_electrons_eV": 4.92, "least_unscreened_plasma_energy_over_polarisations_eV": 4.53, "polarisation_of_plasmon_and_onset": "across c", "lowest_plasmon_eV": 13.29, "interband_onset_eV": null, "reflectance_percent": {"450 nm": 21, "550 nm": 62, "633 nm": 63, "650 nm": 64}, "permittivity_at_633_nm": {"ε1": -7.6, "ε2": 10}, "dip_in_reflectance": {"wavelength_nm": 430, "reflectance_percent": 18}, "interband_ε2": {"0.5 eV": 37, "0.75 eV": 28, "1 eV": 25, "1.25 eV": 21, "1.5 eV": 16, "2 eV": 9.7, "3 eV": 3.8, "5 eV": 6.5}, "plasmonic_quality_−ε1/ε2_at_633_nm": 0.74, "colour_CIELAB": {"L*": 82, "a*": -12, "b*": 36, "C*": 38}, "sunlight_absorbed_by_an_opaque_piece_percent": 39, "daylight_through_a_10_nm_film_percent": 47, "width_of_hyperbolic_range_eV": 0.0, "absorption_of_a_small_sphere_in_water_um2_per_um3": {"400 to 700 nm": 33, "700 to 1350 nm": 6.2}, "mean_interband_ε2_from_800_to_2500_nm": 24}, "structure": {"origin_choice": 2, "cell": {"a": 4.372, "c": 10.584}, "sites": [["Sr", "2c", 0.25, 0.25, 0.2277], ["Pd", "2a", 0.75, 0.25, 0], ["Pd", "2c", 0.25, 0.25, 0.6579], ["Sn", "2b", 0.75, 0.25, 0.5], ["P", "2c", 0.25, 0.25, 0.8833]], "relaxed_in": "r²SCAN", "starting_structure": "a calculated one from the Open Quantum Materials Database"}, "ground_state": {"method": "r²SCAN", "program": "dft", "energy_above_hull_meV_per_atom": 57, "magnetic_order": "none"}, "notes_on_the_results": {"notes": ["The free electrons' plasma energy is 4.92 eV (5.1 across c and 4.5 along c). The plasmon is given for light polarised across c, where the crystal conducts best. That polarisation's ε₁ first rises through zero at 2.77 eV, but with an ε₂ of 3.9 that is too damped to count as a plasmon. With such a loss a zero counts only if its width is under a fifth of its energy, and this one's width is 0.58 eV. The lowest zero that is sharp, or has little loss, is the plasmon at 13.29 eV. By axis, the lowest plasmons are: none under 8 eV (a zero at 2.77 eV is too damped) across c and 2.69 eV along c.", "Up to 8 eV, the mean ε₂ of the transitions between bands has a local peak of 8.9 at 3.8 eV. For light polarised across c, the ε₂ of the transitions between bands is already over 1 at 0.3 eV, the lowest energy that is looked at, so no onset is given. A clear window, in which it stays under 1 just above the plasmon, is looked for only where the plasmon lies under 5 eV.", "At 633 nm, depending on the polarisation, it reflects 60% across c and 69% along c, a contrast of 9 points.", "Between 0.5 and 5 eV, a small sphere of it in water absorbs with its most prominent peak at 2.51 eV, where its cross-section for each volume is 69 μm² per μm³ and ε is −2.5 + 2.1i for the polarisation that absorbs most. The sphere's plasmon needs ε₁ near −3.5 and a small ε₂.", "From 5.18 eV to 6.47 eV, ε₁ is negative for one polarisation and positive for another, and that is the widest of several such stretches. But to count as hyperbolic it has to be larger in size than ε₂ in both, and no such range is 0.05 eV wide. Within that stretch it comes nearest at 5.70 eV, where ε is 0.75 + 5.6i across c and −0.87 + 6.3i along c."]}, "run_times": {"this_property": ["r²SCAN single point with independent-particle optics (10 atoms, 294 k-points, 147-point k-mesh for the optics, 157 bands, k·p interpolation between the k-points): 83 s on 4 vCPUs (AMD EPYC)."]}}